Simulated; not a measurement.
{"formula": "Sc4SiSeS2", "space_group": "P2/m", "property": "orbital make-up of the electronic states", "method": {"name": "r²SCAN, with Löwdin's projections of the states", "program": "our DFT code", "known_error": "In our tests on 61 crystals, our DFT code and VASP agreed within 0.05 eV on a centre and 1 point on a share nine times in ten, but another choice of orbitals often changes a share by 10 to 60% of itself, and typically moves a centre by 0.1 eV, or by 0.3 for an early metal's d and 0.7 for a metal's p."}, "notes": ["Our DFT code projects the states on free atoms' orbitals, made orthogonal by Löwdin's method, and our own script averages over energy, so counts and shares are approximate.", "A shell's centre is the mean energy of the middle 80% of its filled states, over all its element's atoms, and its marks are the means around their 10% and 90% points. Its count includes its share of the bonds, so a formally empty shell has one too.", "Energies are from the Fermi level, and states are counted down to −17 eV. A shell may have gaps between its marks, so its centre is a mean and needn't be a level. Weight in a distant band can pull a mark far out, and the centre too.", "Densities of states are of both spins, and are converged to about 5%, except beside narrow peaks and in dips. Those at the Fermi level are averaged over about 0.1 eV, so beside a steep edge they take in its tail.", "The rest of the states lies in shells that aren't named, such as most elements' outer s, or in no orbital, as between the atoms. Most metals' empty p shells aren't projected on, so their neighbours' counts and shares take in part of that weight.", "The d shell of Sc is wide enough to take in part of the neighbours' states, so its weight in the filled states and at the Fermi level can be too high.", "These states are calculated without spin–orbit coupling, which would split Se 4p."], "structure": {"cell": {"a": 6.535, "b": 3.761, "c": 6.593, "beta": 109.24}, "sites": [["Sc", "2m", 0.2584, 0, 0.7672], ["Sc", "2n", 0.2501, 0.5, 0.2414], ["Si", "1a", 0, 0, 0], ["Se", "1f", 0, 0.5, 0.5], ["S", "1e", 0.5, 0.5, 0], ["S", "1g", 0.5, 0, 0.5]], "relaxed_in": "r²SCAN", "starting_structure": "a calculated one from the Alexandria database"}, "values": {"filled_shells": {"Sc 3d": {"electrons_per_atom": 1.9, "centre_eV": -3.22, "lower_mark_eV": null, "upper_mark_eV": -0.4}, "Si 3p": {"electrons_per_atom": 3.4, "centre_eV": -2.24, "lower_mark_eV": -4.5, "upper_mark_eV": -1.3}, "Se 4p": {"electrons_per_atom": 4.7, "centre_eV": -4.85, "lower_mark_eV": -6.2, "upper_mark_eV": -3.6}, "S 3p": {"electrons_per_atom": 4.8, "centre_eV": -5.3, "lower_mark_eV": -6.5, "upper_mark_eV": -4.1}}, "states_at_the_fermi_level_per_eV_per_atom": 0.36, "mean_states_per_eV_per_atom_in_ranges_from_the_fermi_level": {"−1.5 to 0 eV": 0.22, "−0.3 to 0 eV": 0.35, "0 to 0.3 eV": 0.41, "0 to 1.5 eV": 0.75}, "shares_at_the_fermi_level_percent": {"Sc 3d": 84, "Si 3p": 4, "S 3p": 4, "Se 4p": 2, "the rest": 7}, "states_at_the_fermi_level_per_eV_per_atom_of_its_element": {"Sc 3d": 0.6, "Si 3p": 0.1, "Se 4p": 0.064, "S 3p": 0.052}}, "ground_state": {"method": "r²SCAN", "program": "our DFT code", "energy_above_hull_meV_per_atom": 24, "magnetic_order": "none"}, "notes_on_the_results": {"notes": ["Part of Sc 3d lies far down, among the s bands, which pull its lower mark down to −8.4 eV, so that isn't given as a value.", "Within 1.5 eV of the Fermi level the density of states, per eV and atom and averaged over about 0.1 eV, is highest (1.40) at the upper end of that range. Within 1.5 eV of the Fermi level it is lowest (0.12) at −0.90 eV."]}, "run_times": {"this_property": ["Our DFT code, r²SCAN single point with density of states (8 atoms, 360 k-points, 2,178-point k-mesh for the density of states): 32 s on 16 vCPUs (AMD EPYC)."]}}